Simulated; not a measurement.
{"property": "adsorption energy beyond DFT", "adsorbate": "SiMe3(OMe)", "adsorbate_name": "methoxytrimethylsilane", "adsorbate_formula": "C4H12OSi", "surface": "bare anatase TiO₂(101)", "series": ["Adsorption of trimethylsilyl compounds, Me3SiX, on bare anatase TiO₂(101), changing the group X", "Adsorption of SiMe3(OMe) on bare oxides, changing the oxide"], "definition": "The energy of the slab with one adsorbate, less those of the relaxed clean slab and the free adsorbate, so that a negative one means binding. It has no zero-point, thermal or spin–orbit term.", "slab": "The slab was cut from the bulk crystal, with 4 corrugated layers, of which the lowest is held. Its back is bare and relaxed. Its cell has 96 O and 48 Ti, and one adsorbate on one side, which is 0.86 per nm².", "structures": "A value beyond DFT is from single points on r²SCAN+rVV10's lattice and structures, and not at its own minimum. The structure with the adsorbate is the lowest found in which it stays whole, from poses that learned potentials proposed. Its O is bonded to 1 Ti of the surface.", "methods": {"RPA": "Exact exchange and the RPA's correlation on PBEsol's orbitals, with PAW, cutoffs of 570 eV for the orbitals and 200 eV for the response, and the DFT code's own corrections for that cutoff and for the mesh. It takes the whole slab, without spin, in a cell 28 Å high, with the Γ point, and the free adsorbate in a box. rSE adds renormalised single excitations.", "the functionals": "Plane-wave PAW DFT, with a dipole correction and Gaussian smearing of 0.01 eV, extrapolated to none. r²SCAN+rVV10 relaxed the slabs at a cutoff of 570 eV with the Γ point. rev-vdW-DF2, RPBE-D3, HSE06-D3 and ωB97M-V are self-consistent single points on those structures, at 510 eV (570 for ωB97M-V). D3 is the dftd3 library's, with zero damping for RPBE and Becke–Johnson damping for HSE06. The free adsorbate is in a box, at Γ, relaxed from a conformer that the learned potential OrbMol chose. The DFT code's cutoffs are the middle of a smooth edge, and its single points have its search for lower electronic states. The slab's runs have no spin, and that with the adsorbate was tested for a magnetic state."}, "known_errors": {"beyond DFT": "This sort of face and adsorbate is unchecked against measurements. Against 13 measured energies of small molecules on bare TiO₂, RPA+rSE erred by 0.23 eV (29%) on average, nearly all by binding too strongly, which missed our marks; RPA erred by 0.06 eV (8%) on average, which met our marks; r²SCAN+rVV10 erred by 0.14 eV (18%) in the same cases. rSE can overshoot in bonds to a metal with an empty d shell. In 76 adsorptions on covalent faces, mostly weak ones (with a median of 0.4 eV), correcting a cluster to CCSD(T) moved RPA+rSE by 0.03 eV (6%) on average, and the RPA alone lay 0.09 eV (17%) from the result. In tests of convergence alone, a finer mesh or a higher response cutoff moved the RPA by 0.01 eV (1%) on average.", "the functionals": "Against 25 measured energies of small molecules on bare MgO, TiO₂ and ZnO, r²SCAN+rVV10 passed our check. It missed them by 0.12 eV on average (20% of their mean), always binding too strongly, and changes between like cases by 0.08 eV (23%). The other methods' errors in the energies were 9% in rev-vdW-DF2, 17% in RPBE-D3, 24% in HSE06-D3 and 19% in ωB97M-V. None of those adsorbates had Si, so this case counts as unchecked. In 76 adsorptions of molecules on silicon and, less often, its oxide and nitride, mostly weak ones, the mean differences from our values corrected to CCSD(T) were 8% (0.05 eV) for r²SCAN+rVV10, 10% for rev-vdW-DF2, 12% for ωB97M-V, 15% for RPBE-D3 and 17% for HSE06-D3. In 70 random cases, two searches that were at least as thorough as this one differed by over 0.05 eV in five (by up to 1.2 eV, or about 50%), and in a sixth only one of them found a minimum with the molecule whole. So a lower structure is missed in a few per cent or more. In 25 cases, 1.3 to 2 times the area moved the energy by 0.02 eV on average (1%), and 0.19 at most. In 27 cases on nine crystalline faces, a slab half as thick again moved it by 0.01 eV on average (1%) and 0.08 at most, but on rutile TiO₂(110) the thickness moved it by up to 0.3 eV (12%)."}, "adsorption_energy_eV": {"RPA+rSE": -1.3, "RPA": -0.93, "r²SCAN+rVV10": -1.13, "rev-vdW-DF2": -0.92, "RPBE-D3": -0.99, "HSE06-D3": -1.22, "ωB97M-V": -1.2}, "agreement": "All the methods agree on the sign.", "parts_of_RPA+rSE_eV": {"without_correlation": 0.31, "RPA_correlation": -1.24, "single_excitations": -0.37}, "structure": {"about": "In Å, from the slab's nearest atom, with z along the outward normal.", "cell_ang": [[11.325, 0.0, 0.0], [0.0, 10.247, 0.0], [0.0, 0.0, 34.0]], "adsorbate": ["Si -1.23 -1.15 3.30", "C -1.12 0.14 4.65", "H -2.00 0.04 5.30", "H -1.14 1.14 4.21", "H -0.24 0.06 5.28", "C -2.97 -1.07 2.65", "H -3.18 -1.80 1.87", "H -3.63 -1.31 3.50", "H -3.22 -0.05 2.35", "C -0.83 -2.86 3.90", "H -0.85 -3.55 3.05", "H -1.58 -3.20 4.62", "H 0.15 -2.93 4.37", "C 1.28 -0.68 2.74", "O -0.04 -0.76 2.14", "H 1.73 0.28 2.47", "H 1.89 -1.51 2.37", "H 1.21 -0.74 3.82"], "nearest_atoms_of_the_slab": ["Ti 0.00 0.00 0.00", "O -3.75 1.62 0.71", "O -1.86 -3.50 0.68", "Ti -3.77 0.00 -0.16", "O 1.92 -0.49 0.01", "O 1.90 -3.49 0.69", "O -1.88 -0.48 -0.01", "O -3.76 -1.95 -0.73", "O 0.03 1.67 0.77", "Ti -1.85 -2.32 -0.77", "O 3.77 1.60 0.71", "O 0.02 -1.94 -0.73", "O -5.63 -3.51 0.71", "Ti 1.90 -2.32 -0.74", "O -5.65 -0.51 0.08", "Ti 3.80 0.00 -0.19", "Ti -5.64 -2.34 -0.71", "O 3.80 -1.95 -0.72", "O 0.02 -5.60 0.06", "Ti -1.86 -5.11 -0.18"]}, "run_times": ["the RPA on PBEsol's orbitals, in the DFT code (162 atoms): 92 s on one H100.", "the RPA on PBEsol's orbitals, in the DFT code (144 atoms): 79 s on one H200.", "the RPA on PBEsol's orbitals, for the free adsorbate, in the DFT code (18 atoms): 50 s on one H100."]}